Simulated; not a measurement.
{"formula": "CaCuGeO4·H2O", "space_group": "P2_1/c", "property": "effective masses", "method": {"name": "r²SCAN without spin–orbit coupling or phonons, as the bare bands' conductivity masses, averaged over each edge's carriers at 300 K", "program": "The DFT code and BoltzTraP2 26.3.1"}, "notes": ["A carrier's mass is the harmonic mean over directions.", "The distance to the next band is the least at one k-point, among the states within 0.1 eV of the edge.", "The moments are held in their order, which a real crystal may have lost at 300 K. Another order, even of nearly the same energy, can halve or double a heavy mass.", "Values are capped at 50 mₑ. A heavier mass is only rough, and the interpolation's noise can make it far too light.", "The remaining notes are on the crystal's structure and ground state.", "r²SCAN can choose the wrong magnetic order, or give one to a crystal that really has none."], "caution": "Some of these results are doubtful; see the notes after them.", "structure": {"cell": {"a": 5.138, "b": 16.113, "c": 5.491, "beta": 102.44}, "sites": [["Ca", "4e", 0.1508, 0.1773, 0.3428], ["Cu", "2a", 0, 0, 0], ["Cu", "2d", 0.5, 0, 0.5], ["Ge", "4e", 0.4853, 0.1116, 0.9667], ["O", "4e", 0.138, 0.7085, 0.8699], ["O", "4e", 0.1642, 0.6053, 0.4692], ["O", "4e", 0.3394, 0.0487, 0.1725], ["O", "4e", 0.3422, 0.0865, 0.6563], ["O", "4e", 0.4001, 0.2115, 0.0433], ["H", "4e", 0.1367, 0.6677, 0.7359], ["H", "4e", 0.3189, 0.736, 0.9041]], "relaxed_in": "r²SCAN", "starting_structure": "a calculated one from the Materials Project"}, "values": {"electron_mass_mₑ": 20, "electron_masses_by_direction_mₑ": {"at 13° from [101]": 8.2, "at 17° from [10−1]": 43, "along b": "over 50"}, "electron_density_of_states_mass_mₑ": 12, "effective_density_of_conduction_states_at_300_K_per_cm3": 1.1e+21, "distance_to_the_next_conduction_band_of_its_spin_eV": 0.0, "hole_mass_mₑ": 45, "hole_masses_by_direction_mₑ": {"at 7° from a": 22, "at 7° from the normal to the ab plane": "over 50", "along b": "over 50"}, "hole_density_of_states_mass_mₑ": 15, "effective_density_of_valence_states_at_300_K_per_cm3": 1.5e+21, "distance_to_the_next_valence_band_of_its_spin_eV": 0.0}, "ground_state": {"method": "r²SCAN", "program": "dft", "energy_above_hull_meV_per_atom": 0, "magnetic_order": "antiferromagnetic"}, "notes_on_the_results": {"notes": ["Electrons: 8.18 mₑ at 13° from [101], 43.4 at 17° from [10−1] and 470 along b, with a harmonic mean of 20.4. Their density-of-states mass, with all bands and valleys, is 12.3 mₑ. Two bands of one spin meet at the edge, to within 5 meV.", "Holes: 21.5 mₑ at 7° from a, 85 at 7° from the normal to the ab plane and 110 along b, with a harmonic mean of 44.6. Their density-of-states mass, with all bands and valleys, is 15.3 mₑ. At the edge's own wavevector, the next band of its spin lies 0.02 eV lower. Among the states within 0.1 eV of the edge, that vertical distance falls to zero.", "HSE06 puts a band edge in another valley, so the masses may differ from these.", "The gap of these bands, 1.78 eV, is well under HSE06's, 4.17, but HSE06 can overstate the gaps of such compounds, so either may be the nearer.", "The magnetic cell is twice as large as the crystal's primitive cell. That folds the bands, so the next band can be the same one, brought from another wavevector.", "The remaining notes are on the crystal's structure and ground state.", "Without a U, the gap in r²SCAN of a compound with moments on an open d shell can be several times too narrow."], "on_the_method": {"known_error": "We have no test on magnets or on bands as narrow as its electrons' and holes', whose masses depend strongly on the functional, and whose real carriers often hop as small polarons."}}, "run_times": {"this_property": ["r²SCAN single point with band energies, 6 runs (80 atoms, 48 k-points, spin-polarised): from 2.0 min (bands at 24 k-points) to 12 min (bands at 160 k-points) on 16 vCPUs (AMD EPYC), summing to 52 min.", "BoltzTraP2, band interpolation and Boltzmann transport (80 atoms, 16 bands, 120 irreducible k-points): 4 s on 4 vCPUs (Intel Xeon).", "Together these used 14 vCPU-hours."]}}